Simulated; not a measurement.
{"formula": "(NH4)2NaCrF6", "space_group": "Fm-3m", "property": "phonon spectrum", "method": {"name": "harmonic phonons by finite displacements in r²SCAN+U", "program": "Our DFT code for the forces and phonopy 4.13 for the interpolation, with our own scripts for the force constants and sums", "known_error": "In our tests of r²SCAN, 11 of 136 crystals with a measured structure had an imaginary mode, and in 7 crystals whose lowest mode was at 20i to 73i cm⁻¹, VASP's lay within 9 cm⁻¹ of it."}, "notes": ["The force constants are from frozen waves at 6 distinct wavevectors, on a superlattice that is at least 16 Å across.", "The LO–TO splitting is from Born charges and ε∞ found by perturbation theory in our DFT code with PBEsol+U, on the crystal as relaxed in PBEsol+U, with a U of 2.8 eV on Cr, so the longitudinal modes and the highest frequency are less sure than the rest.", "The optical frequencies at Γ are without the shift of the longitudinal modes.", "The zone's boundary is listed only where a wave doubles the cell.", "The dispersion's lines are in the reciprocal axes of the conventional cell, and run from Γ up to the wave that doubles the primitive cell. A point with * is interpolated, which is least sure for the lowest branches, and can make a real mode imaginary. At ζ = 0 the longitudinal modes have their shift for that direction.", "A negative frequency is an imaginary one.", "The remaining notes are on the crystal's structure and ground state.", "In our tests on five chlorides and bromides, the gap in r²SCAN with a U was up to 1.5 eV too narrow. We have tested no fluoride, whose gap may be several eV too narrow.", "r²SCAN+U can choose the wrong magnetic order, or give one to a crystal that really has none."], "caution": "Some of these results are doubtful; see the notes after them.", "structure": {"cell": {"a": 8.476}, "sites": [["Na", "4a", 0, 0, 0], ["Cr", "4b", 0.5, 0.5, 0.5], ["N", "8c", 0.25, 0.25, 0.25], ["H", "32f", 0.3195, 0.3195, 0.3195], ["F", "24e", 0.2744, 0, 0]], "relaxed_in": "r²SCAN+U (U = 1 eV on Cr)", "starting_structure": "a calculated one from the Materials Project"}, "values": {"has_imaginary_modes": true, "most_imaginary_frequency_cm-1": -322, "most_imaginary_at": "Γ", "highest_frequency_cm-1": 3523, "optical_frequencies_at_gamma_cm-1": [-322, -322, -322, -298, -298, -298, 99, 99, 99, 176, 176, 176, 185, 185, 185, 193, 193, 193, 218, 218, 218, 250, 250, 250, 289, 289, 289, 441, 441, 528, 528, 528, 541, 1414, 1414, 1414, 1434, 1434, 1434, 1655, 1655, 1720, 1720, 3406, 3413, 3482, 3482, 3482, 3491, 3491, 3491], "highest_longitudinal_frequency_at_gamma_cm-1": 3523, "frequencies_at_zone_boundary_cm-1": {"L": [-319, -298, -285, -285, -269, -269, 69, 69, 86, 86, 111, 131, 156, 156, 162, 183, 183, 189, 201, 203, 203, 207, 207, 212, 248, 248, 285, 285, 293, 308, 451, 451, 524, 524, 539, 588, 1411, 1412, 1412, 1422, 1422, 1455, 1679, 1679, 1681, 1681, 3410, 3411, 3482, 3482, 3485, 3490, 3490, 3521], "X": [-310, -306, -306, -276, -276, -198, 68, 75, 75, 106, 106, 132, 157, 157, 159, 161, 161, 176, 193, 197, 197, 219, 219, 235, 246, 246, 269, 297, 297, 310, 442, 479, 536, 541, 541, 548, 1400, 1401, 1401, 1424, 1424, 1470, 1652, 1676, 1685, 1698, 3409, 3411, 3482, 3483, 3483, 3490, 3490, 3522]}, "dispersion_cm-1": {"(ζ, 0, 0)": {"ζ = 0": [-322, -322, -322, -298, -298, -298, 0, 0, 0, 99, 99, 99, 176, 176, 185, 185, 185, 192, 193, 193, 218, 218, 218, 250, 250, 250, 254, 289, 289, 303, 441, 441, 528, 528, 541, 586, 1414, 1414, 1414, 1434, 1434, 1453, 1655, 1655, 1720, 1720, 3406, 3413, 3482, 3482, 3482, 3491, 3491, 3523], "ζ = 1/2": [-316, -305, -305, -295, -295, -254, 50, 50, 85, 96, 104, 104, 160, 160, 172, 176, 176, 192, 201, 201, 209, 216, 216, 237, 248, 248, 259, 293, 293, 307, 442, 455, 534, 534, 539, 574, 1407, 1412, 1412, 1426, 1426, 1462, 1654, 1666, 1703, 1709, 3407, 3412, 3482, 3483, 3483, 3490, 3490, 3521], "ζ = 1": [-310, -306, -306, -276, -276, -198, 68, 75, 75, 106, 106, 132, 157, 157, 159, 161, 161, 176, 193, 197, 197, 219, 219, 235, 246, 246, 269, 297, 297, 310, 442, 479, 536, 541, 541, 548, 1400, 1401, 1401, 1424, 1424, 1470, 1652, 1676, 1685, 1698, 3409, 3411, 3482, 3483, 3483, 3490, 3490, 3522]}, "(ζ, ζ, 0)": {"ζ = 0": [-322, -322, -322, -298, -298, -298, 0, 0, 0, 99, 99, 99, 176, 176, 185, 185, 185, 192, 193, 193, 218, 218, 218, 250, 250, 250, 254, 289, 289, 303, 441, 441, 528, 528, 541, 586, 1414, 1414, 1414, 1434, 1434, 1453, 1655, 1655, 1720, 1720, 3406, 3413, 3482, 3482, 3482, 3491, 3491, 3523], "ζ = 1/2": [-317, -299, -292, -291, -267, -258, 70, 74, 88, 99, 104, 113, 156, 168, 169, 170, 170, 189, 198, 200, 205, 208, 210, 228, 248, 255, 267, 285, 300, 308, 451, 451, 524, 538, 539, 578, 1407, 1407, 1415, 1418, 1426, 1460, 1667, 1671, 1689, 1693, 3408, 3411, 3482, 3483, 3485, 3488, 3490, 3520], "ζ = 1": [-310, -306, -306, -276, -276, -198, 68, 75, 75, 106, 106, 132, 157, 157, 159, 161, 161, 176, 193, 197, 197, 219, 219, 235, 246, 246, 269, 297, 297, 310, 442, 479, 536, 541, 541, 548, 1400, 1401, 1401, 1424, 1424, 1470, 1652, 1676, 1685, 1698, 3409, 3411, 3482, 3483, 3483, 3490, 3490, 3522]}, "(ζ, ζ, ζ)": {"ζ = 0": [-322, -322, -322, -298, -298, -298, 0, 0, 0, 99, 99, 99, 176, 176, 185, 185, 185, 192, 193, 193, 218, 218, 218, 250, 250, 250, 254, 289, 289, 303, 441, 441, 528, 528, 541, 586, 1414, 1414, 1414, 1434, 1434, 1453, 1655, 1655, 1720, 1720, 3406, 3413, 3482, 3482, 3482, 3491, 3491, 3523], "ζ = 1/4*": [-321, -305, -305, -298, -283, -283, 45, 45, 85, 94, 94, 105, 167, 167, 168, 184, 184, 193, 199, 199, 212, 212, 215, 226, 249, 249, 278, 287, 287, 307, 445, 445, 527, 527, 540, 587, 1412, 1412, 1413, 1429, 1429, 1454, 1660, 1660, 1707, 1707, 3407, 3412, 3482, 3482, 3484, 3490, 3490, 3521], "ζ = 1/2": [-319, -298, -285, -285, -269, -269, 69, 69, 86, 86, 111, 131, 156, 156, 162, 183, 183, 189, 201, 203, 203, 207, 207, 212, 248, 248, 285, 285, 293, 308, 451, 451, 524, 524, 539, 588, 1411, 1412, 1412, 1422, 1422, 1455, 1679, 1679, 1681, 1681, 3410, 3411, 3482, 3482, 3485, 3490, 3490, 3521]}}, "density_of_states": {"bin_width_cm-1": 200, "percent_of_modes": [25, 19, 11, 0, 0, 0, 0, 11, 7, 0, 0, 0, 0, 0, 0, 0, 0, 15], "percent_imaginary": 11.1}, "mean_frequency_cm-1": null, "zero_point_energy_meV_per_atom": null, "vibrational_entropy_J_per_K_mol_atoms": null, "isochoric_heat_capacity_J_per_K_mol_atoms": null}, "ground_state": {"method": "r²SCAN+U", "program": "our DFT code", "energy_above_hull_meV_per_atom": 0, "magnetic_order": "ferromagnetic", "kind_of_order_is_decided_in_this_method": false}, "notes_on_the_results": {"notes": ["There are imaginary modes at 6 of the 6 wavevectors that were calculated. The lowest calculated mode is 322i cm⁻¹ at Γ. It has 96% of its kinetic energy on H. H moves furthest. So the crystal would distort at 0 K, unless zero-point motion prevents it. Heat can make such a structure stable, which harmonic phonons can't show.", "The sums over the modes don't count as values, since they need every mode to be real. With every imaginary mode, which is 11.1% of all, taken as a real one of the same size, the sums over the zone give a mean frequency of 968 cm⁻¹, a zero-point energy of 180.1 meV per atom, and at 298 K an entropy of 16.6 and a heat capacity of 14.5 J/(K·mol of atoms). The lowest gap in the spectrum runs from 132 to 154 cm⁻¹.", "The forces are those of its calculated ferromagnetic order at 0 K.", "The remaining notes are on the crystal's structure and ground state.", "The magnetic order is undecided, since the lowest states are too close to rank with confidence.", "The gap depends on the order: in r²SCAN+U and on the same k-points, another state, with opposed spins and no net moment, has a gap that is 0.07 eV wider."]}, "run_times": {"this_property": ["Our DFT code, r²SCAN+U single point (18 atoms, 4×4×4 k-mesh, spin-polarised): 10 s on 4 vCPUs (AMD EPYC).", "Our DFT code, r²SCAN+U single point, 38 runs (spin-polarised): from 8 s (18 atoms, 4×4×4 k-mesh) to 40 s (72 atoms, 16 k-points) on 16 vCPUs (AMD EPYC), summing to 14 min.", "Our DFT code, PBEsol+U single point (18 atoms, 4×4×4 k-mesh, spin-polarised): 6 s on 4 vCPUs (AMD EPYC).", "Our DFT code, PBEsol+U relaxation (18 atoms, 4×4×4 k-mesh, spin-polarised, 7 steps): 14 s on 4 vCPUs (AMD EPYC).", "Our DFT code, PBEsol+U relaxation (18 atoms, 6×6×6 k-mesh, spin-polarised, 2 steps): 6 s on 16 vCPUs (AMD EPYC).", "Our DFT code, PBEsol+U single point with band energies, 3 runs (18 atoms, 6×6×6 k-mesh, spin-polarised): from 9 s (bands at 17 k-points) to 10 s (bands at 11 k-points) on 4 vCPUs (AMD EPYC), summing to 29 s.", "Our DFT code, PBEsol+U DFPT permittivity and Born charges with their ground state (18 atoms, 4×4×4 k-mesh, further k-points of its own for the field's response, spin-polarised): 10 s on 16 vCPUs (AMD EPYC).", "phonopy, phonon spectrum and thermal properties from given force constants (18 atoms): 6 s on 4 vCPUs (AMD EPYC).", "phonopy, phonon density of states from given force constants (18 atoms): 5 s on 4 vCPUs (AMD EPYC).", "phonopy, phonon dispersion from given force constants (18 atoms): 2 s on 4 vCPUs (AMD EPYC).", "Together these used 3.9 vCPU-hours."]}}